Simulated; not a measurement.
{"formula": "CuTe", "space_group": "Pmmn", "property": "relaxed structure and ground state", "method": {"name": "r²SCAN", "program": "dft", "spin_orbit_shift_from": {"band gap": "r²SCAN+SOC", "formation energy": "r²SCAN+SOC"}, "in_general": "The crystal is relaxed with density functional theory in a plane-wave PAW code, using r²SCAN, a meta-GGA functional, with spin. DFT starts from a learned potential's guess (PET-MAD or PET-OMat) where that lies near the starting structure, and from the starting structure too where the guess goes far. A few collinear magnetic orders are tried wherever a moment survives, and the relaxation keeps the starting symmetry unless such an order lowers it. All this is at 0 K, for perfectly ordered crystals, without zero-point energy, spin–orbit coupling, a Hubbard U or long-range dispersion forces."}, "values": {"volume_Å3_per_atom": 24.15, "density_g_per_cm3": 6.57, "formation_energy_eV_per_atom": -0.08, "cohesive_energy_eV_per_atom": 3.16, "band_gap_eV": 0.0, "formation_energy_with_spin_orbit_eV_per_atom": -0.075, "band_gap_with_spin_orbit_eV": 0.0, "magnetic_order": "none"}, "structure": {"origin_choice": 2, "cell": {"a": 3.315, "b": 3.963, "c": 7.353}, "sites": [["Cu", "2a", 0.25, 0.25, 0.0297], ["Te", "2b", 0.25, 0.75, 0.2568]], "relaxed_in": "r²SCAN", "starting_structure": "a measured one from the Crystallography Open Database", "before_relaxation": {"space_group": "Pmmn", "origin_choice": 2, "cell": {"a": 3.155, "b": 4.092, "c": 6.956}, "sites": [["Cu", "2a", 0.25, 0.25, 0.0473], ["Te", "2b", 0.25, 0.75, 0.2787]]}}, "measured": ["Measured at an unlisted temperature: a = 3.155 Å, b = 4.092 Å and c = 6.956 Å (Pertlik, Mineralogy and Petrology 71, 149, 2001; COD 1526237). The relaxed volume is 7.6% larger. In the measured cell, the relaxed fractional coordinates put every atom within 0.16 Å of its measured place."], "notes_on_the_results": {"notes": ["Relaxed CuTe: space group Pmmn, 4 atoms in the primitive cell, 24.15 Å³ per atom, 6.57 g/cm³", "Neighbours: Cu has 4 Te (2 at 2.59 and 2 at 2.68 Å) and 4 Cu at 2.62 Å. Te has 4 Cu (2 at 2.59 and 2 at 2.68 Å).", "The strongest bonds, judged by their lengths, form layers, and the shortest contact between those is Te–Te at 4.41 Å.", "Formation energy: −0.080 eV per atom, from fcc Cu (space group Fm-3m) and trigonal Te (space group P3_121).", "Magnetism: no moments. No lower state came from starting with parallel spins.", "Band gap (r²SCAN): none, so it is a metal. The density of states at the Fermi level, averaged over about 0.1 eV, is 0.35 per eV per atom.", "In r²SCAN it is a metal with spin–orbit coupling and without it. The coupling hardly changes the density of states at the Fermi level.", "In r²SCAN the coupling raises the formation energy by 0.005 eV per atom, to −0.075."]}, "run_times": {"this_calculation": ["r²SCAN single point, 4 runs (4 atoms): from 4 s (336 k-points, light settings) to 15 s (336 k-points, spin-polarised, light settings) on 4 vCPUs, summing to 30 s.", "r²SCAN relaxation (4 atoms, 392 k-points, 7 steps): 12 s on 4 vCPUs (AMD EPYC).", "r²SCAN relaxation (4 atoms, 2,184 k-points, 6 steps): 12 s on 16 vCPUs (AMD EPYC).", "r²SCAN single point with band energies (4 atoms, 448 k-points, bands at 350 k-points): 9 s on 4 vCPUs (AMD EPYC).", "r²SCAN single point with density of states (4 atoms, 1,536 k-points): 16 s on 4 vCPUs (AMD EPYC).", "r²SCAN+SOC single point with density of states (4 atoms, 1,536 k-points): 81 s on 16 vCPUs (AMD EPYC).", "Together these used 29 vCPU-minutes."]}}